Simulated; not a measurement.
{"formula": "Na2NdAcTe4", "space_group": "P2/m", "property": "relaxed structure and formation energy", "method": {"name": "r²SCAN+rVV10", "program": "our DFT code", "known_error": "On compounds with a large volume per atom in our tests, it missed measured formation enthalpies by 0.06 eV per atom and volumes by 1.7% on average."}, "notes": ["A learned potential took the relaxation's first steps, and DFT finished it. No distortion of lower symmetry was looked for, except any that an order of spins or orbitals brings, so the crystal may be unstable against one.", "The values with spin–orbit coupling rest on a further run, with no atom moved. All the others leave it out. In our tests on six compounds, our DFT code and VASP differed by 0.01 eV per atom on average in the coupling's effect on the formation energy.", "The hull is built from a list of measured and predicted phases of these elements, in the same method. Most of those were relaxed by a learned potential and then loosely by DFT, which in a few left the potential's cell as it was.", "A label such as Na1 counts that element's sites, in the structure's order.", "The formation energy is relative to bcc Na, double hcp Nd, fcc Ac and trigonal Te.", "Our list of phases has no other structure of this formula, so none was compared.", "Nd is calculated as trivalent, with its 4f electrons held in the core, so their moment and levels are left out. Its PAW file is pslibrary's, regenerated with an added f projector that was set by agreement with VASP.", "Holding 4f in the core leaves false steps in formation energy from one lanthanide to the next. The energy above the hull mostly cancels these steps. A frozen 4f shell overstates the lanthanides' contraction. In our r²SCAN tests against measured cells, insulators' volumes were typically 2% too large with Pr or Nd and 1 to 2% too small with Dy to Tm, against 0.5% too large with Y, La or Lu.", "Actinium has no stable isotope, so this crystal is radioactive.", "The gap in r²SCAN+rVV10 is typically 20 to 30% too narrow, by our tests.", "With spin–orbit coupling a gap in r²SCAN+rVV10 is usually too narrow, so it needn't be nearer the real one than the gap without.", "Its values with spin–orbit coupling are our DFT code's without it, plus the changes that VASP finds in r²SCAN, since our DFT code can't add it with our PAW files that hold 4f electrons in the core."], "structure": {"cell": {"a": 7.905, "b": 4.631, "c": 8.035, "beta": 109.75}, "sites": [["Na", "1a", 0, 0, 0], ["Na", "1f", 0, 0.5, 0.5], ["Nd", "1e", 0.5, 0.5, 0], ["Ac", "1g", 0.5, 0, 0.5], ["Te", "2m", 0.2551, 0, 0.7615], ["Te", "2n", 0.2491, 0.5, 0.2392]], "relaxed_in": "r²SCAN+rVV10", "before_relaxation": {"source": "a calculated one from the Alexandria database", "space_group": "P2/m", "cell": {"a": 8.024, "b": 4.669, "c": 8.094, "beta": 109.61}, "sites": [["Na", "1a", 0, 0, 0], ["Na", "1f", 0, 0.5, 0.5], ["Nd", "1e", 0.5, 0.5, 0], ["Ac", "1g", 0.5, 0, 0.5], ["Te", "2m", 0.2592, 0, 0.7626], ["Te", "2n", 0.2533, 0.5, 0.241]]}}, "values": {"formation_energy_eV_per_atom": -1.608, "energy_above_hull_meV_per_atom": 7, "band_gap_eV": 1.65, "gap_is_direct": false, "least_direct_gap_eV": 1.67, "density_g_per_cm3": 5.56, "volume_Å3_per_atom": 34.61, "magnetic_order_without_4f_moments": "none", "formation_energy_with_spin_orbit_eV_per_atom": -1.59, "band_gap_with_spin_orbit_eV": 1.39, "least_direct_gap_with_spin_orbit_eV": 1.41, "dimensions_of_bonding": 3, "is_polar": false, "nearest_neighbours_Å": {"Nd–Te": 3.19, "Na–Te": 3.22, "Ac–Te": 3.3}, "neighbours": {"Na1": "6 Te at 3.22 Å [NaTe₆ octahedron]", "Na2": "6 Te (4 at 3.31 and 2 at 3.33 Å) [NaTe₆ octahedron]", "Nd": "6 Te (2 at 3.19 and 4 at 3.21 Å) [NdTe₆ octahedron]", "Ac": "6 Te at 3.30 Å [AcTe₆ octahedron]", "Te1": "2 Nd at 3.21 Å, 3 Na (1 at 3.22 and 2 at 3.31 Å) and 1 Ac at 3.30 Å", "Te2": "1 Nd at 3.19 Å, 3 Na (2 at 3.22 and 1 at 3.33 Å) and 2 Ac at 3.30 Å"}, "lowest_mixture_of_other_formulas": [{"formula": "NaAcTe2", "space_group": "R-3m", "share_of_atoms": 0.5, "formation_energy_eV_per_atom": -1.651, "structure_is_by_analogy": true}, {"formula": "NaNdTe2", "space_group": "R-3m", "share_of_atoms": 0.5, "formation_energy_eV_per_atom": -1.579, "structure_is_by_analogy": true}], "energy_above_that_mixture_meV_per_atom": 7}, "notes_on_the_results": {"notes": ["Through its 6 Te, Na1 shares edges with 6 Na, 4 Nd and 2 Ac, and corners with 6 Ac. Through its 6 Te, Na2 shares edges with 6 Na, 2 Nd and 4 Ac, and corners with 6 Nd. Through its 6 Te, Nd shares edges with 6 Na, 2 Nd and 4 Ac, and corners with 6 Na. Through its 6 Te, Ac shares edges with 6 Na, 4 Nd and 2 Ac, and corners with 6 Na.", "No moments survive from a start with parallel spins.", "The band gap is indirect, from a point near k = (0.03, 0.05, −0.13) to the zone-boundary point k = (0.5, 0.5, −0.5). The least direct gap lies at Γ. Here k is in the reciprocal axes of the conventional cell.", "In VASP's r²SCAN, the gap with spin–orbit coupling is 1.42 eV, against 1.67 eV without it. Its band edges weren't searched for again with spin–orbit coupling, so its gap with that may be too wide."]}, "run_times": {"relaxation_and_ground_state": ["The learned potential PET-OMat, first guess at the structure, which DFT may not use (8 atoms): 5 s on 4 vCPUs (AMD EPYC).", "Our DFT code, r²SCAN+rVV10 single point, 2 runs (8 atoms): 55 s (128 k-points) and 57 s (32 k-points, spin-polarised) on 4 vCPUs (Intel Xeon).", "Our DFT code, r²SCAN+rVV10 relaxation (8 atoms, 32 k-points, 6 steps): 2.8 min on 4 vCPUs (Intel Xeon).", "Our DFT code, r²SCAN+rVV10 single point with band energies (8 atoms, 32 k-points, bands at 96 k-points): 8 s on 16 vCPUs (AMD EPYC).", "Our DFT code, r²SCAN+rVV10 single point with band energies, 3 runs (8 atoms, 32 k-points): from 27 s (bands at 11 k-points) to 29 s (bands at 15 k-points) on 4 vCPUs (Intel Xeon), summing to 84 s."]}}